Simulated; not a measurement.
{"formula": "Ra2PuO2(PO4)2", "space_group": "C2/m", "property": "Bader charges", "method": {"name": "r²SCAN+U (U = 1 eV on Pu), with Bader's analysis of the density", "program": "our DFT code", "known_error": "In our tests on over 100 crystals, our DFT code's and VASP's mean charges of an element differed by 0.01 e in the median, and by about 0.3 e at most, in perchlorates, where our DFT code's match a calculation with all the electrons."}, "notes": ["Sites are numbered by element in the order of the structure's list, and are given only where an element's atoms differ by 0.05 e or more.", "A Bader charge is not an oxidation state: in a salt it's usually smaller, and in an alloy it also counts how the atoms share the space.", "Our own script averages the atoms' charges, and gives any maximum of the density on a bond between two like atoms of a non-metal or metalloid to those atoms.", "The values leave out spin–orbit coupling.", "The remaining notes are on the crystal's structure and ground state.", "Nearly all the compounds of Ra from which the hull is built are copies of like elements' compounds, so a missing competing phase is likelier than usual.", "With spin–orbit coupling a gap in r²SCAN+U is usually too narrow, so it needn't be nearer the real one than the gap without.", "r²SCAN+U can choose the wrong magnetic order, or give one to a crystal that really has none."], "caution": "The crystal's structure or ground state is in some doubt; see the notes after the results.", "structure": {"cell": {"a": 12.745, "b": 5.539, "c": 7.158, "beta": 102.35}, "sites": [["Ra", "4i", 0.3347, 0, 0.2926], ["Pu", "2a", 0, 0, 0], ["P", "4i", 0.3555, 0, 0.7814], ["O", "4i", 0.0229, 0, 0.7675], ["O", "4i", 0.2462, 0, 0.6433], ["O", "4i", 0.4475, 0, 0.6779], ["O", "8j", 0.1369, 0.2763, 0.0822]], "relaxed_in": "r²SCAN+U (U = 1 eV on Pu)", "starting_structure": "a guess, made by putting other elements into another crystal's structure, with its cell estimated from like compounds, by learned potentials and a fit to DFT's volumes"}, "values": {"mean_charges_e": {"Ra": 1.74, "Pu": 2.78, "P": 3.85, "O": -1.4}, "charges_of_unlike_sites_e": {"O1": -0.8, "O2": -1.58, "O3": -1.58, "O4": -1.51}, "mean_basin_volumes_Å3": {"Ra": 28.8, "Pu": 14.5, "P": 2.9, "O": 16.6}}, "ground_state": {"method": "r²SCAN+U", "program": "our DFT code", "energy_above_hull_meV_per_atom": 0, "magnetic_order": "ferromagnetic", "kind_of_order_is_decided_in_this_method": false}, "notes_on_the_results": {"notes": ["The remaining notes are on the crystal's structure and ground state.", "The ground state's moments on plutonium are the spins alone, without the orbital moments that spin–orbit coupling brings. The real moments on plutonium, and their order, may be quite different, or they may vanish.", "The magnetic order is undecided, since the lowest states are too close to rank with confidence."]}, "run_times": {"this_property": ["Our DFT code, r²SCAN+U single point with Bader charges (15 atoms, 240 k-points, spin-polarised): 47 s on 16 vCPUs (Intel Xeon)."]}}